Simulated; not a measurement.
{"formula": "VPd2Pt4", "space_group": "C2/m", "property": "orbital make-up of the electronic states", "method": {"name": "r²SCAN, with Löwdin's projections of the states", "program": "our DFT code", "known_error": "In our tests on 61 crystals, our DFT code and VASP agreed within 0.05 eV on a centre and 1 point on a share nine times in ten, but another choice of orbitals often changes a share by 10 to 60% of itself, and typically moves a centre by 0.1 eV, or by 0.3 for an early metal's d and 0.7 for a metal's p."}, "notes": ["Our DFT code projects the states on free atoms' orbitals, made orthogonal by Löwdin's method, and our own script averages over energy, so counts and shares are approximate.", "A shell's centre is the mean energy of the middle 80% of its filled states, over all its element's atoms, and its marks are the means around their 10% and 90% points. Its count includes its share of the bonds, so a formally empty shell has one too.", "Energies are from the Fermi level, and states are counted down to −12 eV, or −17 for V 3d. A shell may have gaps between its marks, so its centre is a mean and needn't be a level. Weight in a distant band can pull a mark far out, and the centre too.", "Densities of states are of both spins, and are converged to about 5%, except beside narrow peaks and in dips. Those at the Fermi level are averaged over about 0.1 eV, so beside a steep edge they take in its tail.", "The rest of the states lies in shells that aren't named, such as most elements' outer s, or in no orbital, as between the atoms. Most metals' empty p shells aren't projected on, so their neighbours' counts and shares take in part of that weight.", "These states are calculated without spin–orbit coupling, which would split Pt 5d.", "The remaining notes are on the crystal's structure and ground state.", "r²SCAN can give a metal moments that are too large, or that the real one lacks, and can choose the wrong order."], "caution": "The crystal's structure or ground state is in some doubt; see the notes after the results.", "values": {"filled_shells": {"V 3d": {"electrons_per_atom": 3.7, "centre_eV": -2.22, "lower_mark_eV": -5.2, "upper_mark_eV": -0.3}, "Pd 4d": {"electrons_per_atom": 9.2, "centre_eV": -3.24, "lower_mark_eV": -5.5, "upper_mark_eV": -0.9}, "Pt 5d": {"electrons_per_atom": 8.9, "centre_eV": -3.47, "lower_mark_eV": -6.0, "upper_mark_eV": -0.9}}, "states_at_the_fermi_level_per_eV_per_atom": 0.91, "mean_states_per_eV_per_atom_in_ranges_from_the_fermi_level": {"−1.5 to 0 eV": 1.13, "−0.3 to 0 eV": 0.96, "0 to 0.3 eV": 0.95, "0 to 1.5 eV": 0.72}, "shares_at_the_fermi_level_percent": {"Pt 5d": 48, "V 3d": 25, "Pd 4d": 18, "the rest": 8}, "states_at_the_fermi_level_per_eV_per_atom_of_its_element": {"V 3d": 1.61, "Pd 4d": 0.57, "Pt 5d": 0.77}}, "structure": {"cell": {"a": 8.712, "b": 3.898, "c": 6.191, "beta": 98.52}, "sites": [["V", "2a", 0, 0, 0], ["Pd", "4i", 0.2862, 0, 0.8641], ["Pt", "4i", 0.1442, 0, 0.4216], ["Pt", "4i", 0.433, 0, 0.28]], "relaxed_in": "r²SCAN", "starting_structure": "a calculated one from the Alexandria database"}, "ground_state": {"method": "r²SCAN", "program": "our DFT code", "energy_above_hull_meV_per_atom": 56, "magnetic_order": "ferromagnetic", "kind_of_order_is_decided_in_this_method": false}, "notes_on_the_results": {"notes": ["Within 1.5 eV of the Fermi level the density of states, per eV and atom and averaged over about 0.1 eV, is highest (1.33) at −1.05 eV. Within 1.5 eV of the Fermi level it is lowest (0.33) at +1.25 eV.", "The remaining notes are on the crystal's structure and ground state.", "The magnetic order is undecided, since the lowest states are too close to rank with confidence."]}, "run_times": {"this_property": ["Our DFT code, r²SCAN single point with density of states (7 atoms, 600 k-points, 3,971-point k-mesh for the density of states, spin-polarised): 1.9 min on 16 vCPUs (AMD EPYC)."]}}